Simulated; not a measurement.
{"formula": "Ge5Si11", "space_group": "P1", "property": "point defect", "of": {"defect": "Ga on Ge's site", "site": ["Ge", "1a", 0.4946, 0.4347, 0.6924]}, "method": {"name": "DD-RSH-CAM supercell at one k-point, with the atoms held where r²SCAN left them after a search in PBEsol, and corrected for its size", "program": "VASP 6.6.1, with our DFT code for the band gap and the permittivities, and pydefect 0.10.1 for the correction", "known_error": "Four deep acceptors' levels were 0.4 to 1.2 eV deeper than measured."}, "notes": ["Only the nearest neighbours are listed, so longer bonds may be left out.", "A shallow level's depth isn't the hybrid's own, since the model takes its mass and permittivity from the study in r²SCAN."], "caution": "Some of these results are doubtful; see the notes after them.", "values": {"host_band_gap_eV": 1.0, "stable_charges": [0, -1], "transition_levels": [{"charges": "0/-1", "above_valence_band_eV": 0.03, "below_conduction_band_eV": 0.97, "kind": "shallow acceptor"}]}, "structure": {"cell": {"a": 6.746, "b": 10.303, "c": 10.304, "alpha": 81.78, "beta": 83.73, "gamma": 70.9}, "sites": [["Ge", "1a", 0, 0, 0], ["Ge", "1a", 0.0012, 0.2508, 0.2502], ["Ge", "1a", 0.0026, 0.8747, 0.3741], ["Ge", "1a", 0.3693, 0.6746, 0.7389], ["Ge", "1a", 0.3714, 0.4253, 0.4812], ["Ge", "1a", 0.3719, 0.0438, 0.6136], ["Ge", "1a", 0.4946, 0.4347, 0.6924], ["Ge", "1a", 0.5025, 0.1852, 0.4356], ["Ge", "1a", 0.8723, 0.7317, 0.5513], ["Ge", "1a", 0.8784, 0.3564, 0.674], ["Si", "1a", 0.0007, 0.6251, 0.1264], ["Si", "1a", 0.0001, 0.375, 0.8794], ["Si", "1a", 0.3711, 0.2931, 0.8656], ["Si", "1a", 0.3738, 0.547, 0.1103], ["Si", "1a", 0.3793, 0.17, 0.2312], ["Si", "1a", 0.3799, 0.7965, 0.3584], ["Si", "1a", 0.379, 0.9192, 0.9876], ["Si", "1a", 0.4967, 0.8105, 0.562], ["Si", "1a", 0.4994, 0.3132, 0.0637], ["Si", "1a", 0.4984, 0.0608, 0.8182], ["Si", "1a", 0.5018, 0.9369, 0.188], ["Si", "1a", 0.502, 0.5654, 0.3093], ["Si", "1a", 0.5016, 0.6868, 0.9424], ["Si", "1a", 0.8707, 0.2367, 0.0467], ["Si", "1a", 0.8692, 0.9836, 0.7971], ["Si", "1a", 0.8729, 0.8577, 0.1716], ["Si", "1a", 0.8732, 0.4874, 0.2966], ["Si", "1a", 0.874, 0.608, 0.9261], ["Si", "1a", 0.878, 0.1089, 0.4239], ["Si", "1a", 0.9922, 0.7503, 0.7564], ["Si", "1a", 0.9958, 0.4991, 0.4983], ["Si", "1a", 0.9956, 0.1209, 0.6269]], "relaxed_in": "r²SCAN", "starting_structure": "a calculated one from the Open Quantum Materials Database"}, "ground_state": {"method": "r²SCAN", "program": "our DFT code", "energy_above_hull_meV_per_atom": 7, "magnetic_order": "none"}, "notes_on_the_results": {"notes": ["Charges from +1 to −1 were calculated, in a supercell of 64 atoms whose images lie 10.3 Å apart. There, at one mean-value k-point, away from Γ, VASP relaxed eight defect structures with PBEsol, and then, with r²SCAN, the best at each charge that the defect held. A relaxation stops, often at its first step in the second functional, once it is predicted to gain under 4 meV more in the first or 8 meV in the second, and that gain is counted. One that runs out of steps may have up to 50 meV left. The size correction (after Kumagai and Oba) uses a static permittivity of 12.6 to 12.7 by axis. Of three sites it is on the one that is lowest at a charge of −1, by 0.09 and 0.11 eV in PBEsol. Its other charges were started only there, and on another site its levels may differ. Of the ten sites that Ge has, only three were calculated.", "VASP then ran DD-RSH-CAM on two of the defect's structures and on the perfect cell, with the atoms held. Those are the states that were stable in r²SCAN or might become so, and the hybrid hasn't tested any other charge. The valence-band top is the perfect cell's highest level, moved by r²SCAN's step from its k-point to the true top, and the gap of 1.0 eV is DD-RSH-CAM's by our DFT code. DD-RSH-CAM's share of exact exchange falls from 100% at short range to 8% at long range, which is the inverse of the crystal's electronic permittivity, and is half way between at 0.4 Å.", "As the Fermi level rises through the gap, the defect's charge goes from 0 to −1. (0/−1) is shallow: no deeper state of its hole was found, and a hydrogen-like model with a calculated band mass of 0.36 free-electron masses binds it by roughly 0.03 eV. No positive state was found to be stable in the gap.", "Counting from the valence-band top, the study from r²SCAN's energies, in HSE06's gap of 1.1 eV, has (0/−1) shallow, about 0.03 eV from the valence-band top by a hydrogen-like model.", "At a charge of −1, it has 1 Si at 2.39 Å and 3 Ge at 2.42 Å, where Ge had 1 Si at 2.39 Å and 3 Ge at 2.44 Å.", "In DD-RSH-CAM some of the charge is in a band at a charge of 0, so that state is left out.", "These further numbers aren't settled. A state at a charge of 0 isn't counted, since some of the charge is in a band. If it is counted, then by DD-RSH-CAM's own states, at 0 and −1, (0/−1) lies 0.18 eV above the valence-band top. The energy of so spread a hole depends on the cell. At its one k-point, the perfect crystal's highest filled level lies 0.20 eV below the valence-band top, and the hole gains up to 0.14 eV by exchange with itself.", "The remaining notes are on the crystal's structure and ground state.", "At its size, the gap in r²SCAN is typically 20 to 40% too narrow, by our tests, and can be under half the real one."]}, "run_times": {"this_property": ["Our DFT code, r²SCAN DFPT permittivity and Born charges with their ground state (32 atoms, 40 k-points, 105-point k-mesh for the density and further k-points of its own for the field's response): 18 min on 16 vCPUs (AMD EPYC).", "Our DFT code, RPA@r²SCAN dielectric matrix at one q-point with its ground state (32 atoms, 2 k-points, 2,788 empty bands, 100 eV screening cutoff): 4.7 min on 16 vCPUs (AMD EPYC).", "Our DFT code, DD-RSH-CAM single point (32 atoms, 16 k-points): 5.8 min on 32 vCPUs (AMD EPYC).", "Our DFT code, DD-RSH-CAM's screened stand-in single point with band energies (32 atoms, 16 k-points, bands at 7 k-points): 11 min on 32 vCPUs (AMD EPYC).", "Our DFT code, r²SCAN single point (32 atoms, 18 k-points): 14 s on 16 vCPUs (AMD EPYC).", "Our DFT code, HSE06 single point with band energies (32 atoms, 16 k-points, bands at 7 k-points): 7.6 min on 32 vCPUs (AMD EPYC).", "Our DFT code, r²SCAN single point with band energies (32 atoms, 32 k-points, bands at 4 k-points): 20 s on 16 vCPUs (AMD EPYC).", "Our DFT code, r²SCAN DFPT Γ-point phonons, permittivity and Born charges with their ground state (32 atoms, 40 k-points, 105-point k-mesh for the density and further k-points of its own for the field's response): 24 min on 16 vCPUs (AMD EPYC).", "pydefect, finite-size charge corrections, 8 runs: 2 to 3 s each on 4 vCPUs (AMD EPYC), summing to 21 s.", "Its runs, timed or not, include those on the perfect crystal, and the semilocal search for the defect's structures."]}}